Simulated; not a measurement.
{"formula": "Cs4ZnH6", "space_group": "Cm", "property": "relaxed structure and formation energy", "method": {"name": "r²SCAN+rVV10", "program": "dft"}, "notes": ["The hull is built from a list of measured and predicted phases of these elements, in the same method. Most of those were relaxed by a learned potential and then loosely by DFT, which in a few left the potential's cell as it was.", "The formation energy leaves out zero-point energy, which matters with so much hydrogen.", "A label such as Cs1 counts that element's sites, in the structure's order.", "The formation energy is relative to bcc Cs, hcp Zn and H₂ molecules.", "Our list of phases has no other structure of this formula, so none was compared.", "The gap in r²SCAN+rVV10 is typically 20 to 30% too narrow, by our tests."], "values": {"formation_energy_eV_per_atom": -0.285, "energy_above_hull_meV_per_atom": 57, "cohesive_energy_eV_per_atom": 1.99, "band_gap_eV": 3.17, "gap_is_direct": false, "least_direct_gap_eV": 3.27, "density_g_per_cm3": 3.58, "volume_Å3_per_atom": 25.42, "magnetic_order": "none", "dimensions_of_bonding": 3, "is_polar": true, "nearest_neighbours_Å": {"Zn–H": 1.65, "Cs–H": 2.83}, "neighbours": {"Cs1": "7 H at 3.00 to 3.32 Å", "Cs2": "7 H at 2.95 to 3.40 Å", "Cs3": "7 H at 2.93 to 3.37 Å", "Cs4": "6 H at 2.83 to 3.23 Å", "Zn": "4 H (2 at 1.65, 1 at 1.66 and 1 at 1.67 Å) [ZnH₄ tetrahedron]", "H1": "5 Cs at 2.93 to 3.08 Å", "H2": "1 Zn at 1.67 Å and 5 Cs at 3.19 to 3.40 Å", "H3 and H5": "1 Zn at 1.65 to 1.66 Å and 4 Cs at 3.06 to 3.36 Å", "H4": "5 Cs at 2.83 to 3.22 Å"}, "shortest_distances_of_other_pairs_Å": {"Cs–Zn": 3.39, "Cs–Cs": 3.86}, "lowest_mixture_of_other_formulas": [{"formula": "Cs3ZnH5", "space_group": "I4/mcm", "share_of_atoms": 0.818, "formation_energy_eV_per_atom": -0.351, "structure_is_from": "the Materials Project"}, {"formula": "CsH", "space_group": "Pm-3m", "share_of_atoms": 0.182, "formation_energy_eV_per_atom": -0.3, "structure_is_from": "the Materials Project"}], "energy_above_that_mixture_meV_per_atom": 57}, "structure": {"cell": {"a": 12.31, "b": 6.064, "c": 8.736, "beta": 120.96}, "sites": [["Cs", "2a", 0, 0, 0], ["Cs", "2a", 0.2243, 0, 0.7752], ["Cs", "2a", 0.422, 0, 0.4827], ["Cs", "2a", 0.6805, 0, 0.3572], ["Zn", "2a", 0.6904, 0, 0.9768], ["H", "2a", 0.1596, 0, 0.4003], ["H", "2a", 0.54, 0, 0.9263], ["H", "2a", 0.6992, 0, 0.7934], ["H", "2a", 0.9418, 0, 0.6197], ["H", "4b", 0.26, 0.2772, 0.0962]], "relaxed_in": "r²SCAN+rVV10", "before_relaxation": {"source": "a calculated one from the Alexandria database", "space_group": "Cm", "cell": {"a": 12.968, "b": 6.208, "c": 8.706, "beta": 121.5}, "sites": [["Cs", "2a", 0, 0, 0], ["Cs", "2a", 0.2103, 0, 0.7714], ["Cs", "2a", 0.4218, 0, 0.48], ["Cs", "2a", 0.6928, 0, 0.3725], ["Zn", "2a", 0.6918, 0, 0.9781], ["H", "2a", 0.1736, 0, 0.4048], ["H", "2a", 0.5471, 0, 0.9294], ["H", "2a", 0.6975, 0, 0.7887], ["H", "2a", 0.9458, 0, 0.6169], ["H", "4b", 0.2591, 0.2789, 0.0984]]}}, "notes_on_the_results": {"notes": ["DFT reaches this structure both by itself and after a learned potential has taken the relaxation's first steps. No distortion of lower symmetry was looked for, except any that an order of spins or orbitals brings, so the crystal may be unstable against one.", "The CsH in the mixture lies 7 meV per atom below a measured form, which is in space group Fm-3m (COD 9008622).", "No moments survive from a start with parallel spins.", "The band gap is indirect, from a point near k = (0, 0.5, 0) to a point near k = (0.65, 0.37, −0.38). The least direct gap lies at a point near k = (0.59, 0.44, −0.32). Here k is in the reciprocal axes of the conventional cell."], "on_the_method": {"known_error": "On compounds with a large volume per atom in our tests, it missed measured formation enthalpies by 0.06 eV per atom and volumes by 1.7% on average. Its competing phases and elements may have used any of our builds. Put on one zero, their energies agreed within 0.13 meV per atom in nine of ten, but about one magnetic run in fifty ended in another state."}}, "run_times": {"relaxation_and_ground_state": ["The learned potential PET-MAD, first guess at the structure, which DFT may not use (11 atoms): 7 s on 4 vCPUs (AMD EPYC).", "r²SCAN+rVV10 single point, 2 runs (11 atoms, 36 k-points, spin-polarised): 18 to 23 s each on 4 vCPUs (Intel Xeon).", "r²SCAN+rVV10 single point (11 atoms, 144 k-points): 9 s on 16 vCPUs (Intel Xeon).", "r²SCAN+rVV10 relaxation (11 atoms, 36 k-points, 5 steps): 12 s on 16 vCPUs (Intel Xeon).", "r²SCAN+rVV10 relaxation (11 atoms, 24 k-points, 4 steps): 13 s on 4 vCPUs (Intel Xeon).", "r²SCAN+rVV10 single point with band energies, 2 runs (11 atoms, 45 k-points): 11 s (bands at 39 k-points) and 12 s (bands at 79 k-points) on 16 vCPUs (Intel Xeon).", "r²SCAN+rVV10 single point with band energies (11 atoms, 45 k-points, bands at 15 k-points): 15 s on 4 vCPUs (Intel Xeon).", "Together these used 17 vCPU-minutes."]}}